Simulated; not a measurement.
{"material": "amorphous Ta₀.₈Mg₀.₂O₂.₂ on GaN", "family": "amorphous insulators on GaN and silicon carbide", "design": {"channel": "GaN", "host": "Ta", "guest": "Mg", "share": 0.2, "nitrogen": 0}, "what": "one periodic stack of amorphous Ta₀.₈Mg₀.₂O₂.₂ and GaN(0001), with two interfaces", "formula": "Ga120Mg7Ta28H18N120O86", "method": "Quenched from the melt with the learned potential PET-MAD, and partly relaxed in r²SCAN with the channel's inner planes held. The barriers use this stack's line-up, HSE06 edges for the channel, and dielectric-dependent PBE0 edges for the vibrating glass. The channel is two mirrored halves, whose backs are capped with hydrogen and face each other across a gap.", "check_against_measurements": {"summary": "Barriers for holes were compared with 18 photoemission values from three groups, mostly of simple oxides on GaN. A change of insulator within one group's values was 0.63 eV off, against 1.03 eV for predicting no change, but among the metal oxides alone it was hardly better than predicting no change. Barriers for electrons failed the same check (1.6 eV off, no better than no change), and oxynitrides, the interface's own dipole and the other properties are unchecked.", "properties": {"barrier for holes": {"bar": "missed, with an error in a change of 0.63 eV, where 0.5 was allowed and predicting no change gives 1.03", "least_change_taken_as_resolved": "0.65 eV"}}, "failed": {"barrier for electrons": "an error in a change of 1.63 eV, against a bar of 0.50 and 1.60 for predicting no change"}}, "known_limit": "Against 12 measured cases on GaN and SiC, ten of this method's conduction edges were within about 0.8 eV, as often high as low. MgO's was about 3 eV too low, and that of an oxide of Al and Ti 1.5 eV too high. So a change in the barrier for electrons between insulators was no better than predicting none.", "caveats": ["By our own rule, a cell is partly crystallised if its cations' strongest Bragg peak is over half a perfect crystal's. Glassy ones have 0.15 to 0.4 of it, and some lie between.", "The hybrid's gaps of these glasses can miss those of real films by about 2 eV either way. Silica's is 9.9 eV against a measured 8.9 (Afanas'ev and Stesmans, 2000), and MgO's barriers on GaN are 2.3 eV for holes and 0.1 for electrons, against a measured 1.2 and 2.8 (Supardan and colleagues, 2019)."], "against_photoemission": "This very pair wasn't compared. In the check's Ta₂O₅ on GaN, the insulator's conduction edge over the channel's valence edge is 0.78 eV above one group's measured value, and the barrier for holes is 0.44 eV above one group's measured value. This design may miss by another amount.", "quench_ps": 14.1, "partly_crystallised": false, "strongest_bragg_peak_of_the_cations": 0.268, "barriers_ev": {"electrons": 1.112, "holes": 1.644}, "r2scan_gap_at_one_k_point_ev": 1.929, "largest_force_left_ev_angstrom": 0.126, "structure_from_learned_potential": {"lattice_angstrom": [[9.567, 5.524, 0.0], [-9.567, 5.524, 0.0], [0.0, 0.0, 46.724]], "sites_fractional": [["Ga", 0.9989, 0.5014, 0.6], ["Ga", 0.1657, 0.8351, 0.5984], ["Ga", 0.0005, 0.0019, 0.6], ["Ga", 0.1705, 0.3402, 0.6009], ["Ga", 0.3304, 0.6684, 0.6006], ["Ga", 0.3313, 0.1724, 0.6017], ["Ga", 0.5021, 0.5041, 0.6002], ["Ga", 0.6622, 0.8328, 0.5997], ["Ga", 0.4998, 0.0029, 0.6011], ["Ga", 0.6624, 0.3329, 0.5986], ["Ga", 0.8295, 0.6637, 0.6018], ["Ga", 0.8348, 0.1736, 0.6019], ["N", 0.1648, 0.6667, 0.5859], ["N", 0.334, 0.0063, 0.5878], ["N", 0.1651, 0.1704, 0.5867], ["N", 0.3367, 0.5062, 0.5866], ["N", 0.4963, 0.8355, 0.5862], ["N", 0.4957, 0.3346, 0.5859], ["N", 0.6677, 0.6693, 0.5865], ["N", 0.8318, 0.0035, 0.5885], ["N", 0.6667, 0.1669, 0.587], ["N", 0.8324, 0.4995, 0.5864], ["N", 0.9951, 0.8317, 0.587], ["N", 0.0021, 0.336, 0.5871], ["Ga", 0.1667, 0.6661, 0.5446], ["Ga", 0.3342, 0.0017, 0.5454], ["Ga", 0.167, 0.1676, 0.5452], ["Ga", 0.3341, 0.5011, 0.5451], ["Ga", 0.499, 0.8334, 0.545], ["Ga", 0.4988, 0.3333, 0.5447], ["Ga", 0.6669, 0.6666, 0.545], ["Ga", 0.8332, 0.0009, 0.5457], ["Ga", 0.6669, 0.1663, 0.5452], ["Ga", 0.8336, 0.5004, 0.5449], ["Ga", 0.9985, 0.8325, 0.5451], ["Ga", 0.0006, 0.3336, 0.5453], ["N", 0.0, 0.5, 0.5312], ["N", 0.1667, 0.8333, 0.5312], ["N", 0.0, 0.0, 0.5312], ["N", 0.1667, 0.3333, 0.5312], ["N", 0.3333, 0.6667, 0.5312], ["N", 0.3333, 0.1667, 0.5312], ["N", 0.5, 0.5, 0.5312], ["N", 0.6667, 0.8333, 0.5312], ["N", 0.5, 0.0, 0.5312], ["N", 0.6667, 0.3333, 0.5312], ["N", 0.8333, 0.6667, 0.5312], ["N", 0.8333, 0.1667, 0.5312], ["Ga", 0.0, 0.5, 0.4893], ["Ga", 0.1667, 0.8333, 0.4893], ["Ga", 0.0, 0.0, 0.4893], ["Ga", 0.1667, 0.3333, 0.4893], ["Ga", 0.3333, 0.6667, 0.4893], ["Ga", 0.3333, 0.1667, 0.4893], ["Ga", 0.5, 0.5, 0.4893], ["Ga", 0.6667, 0.8333, 0.4893], ["Ga", 0.5, 0.0, 0.4893], ["Ga", 0.6667, 0.3333, 0.4893], ["Ga", 0.8333, 0.6667, 0.4893], ["Ga", 0.8333, 0.1667, 0.4893], ["N", 0.1667, 0.6667, 0.4756], ["N", 0.3333, 1.0, 0.4756], ["N", 0.1667, 0.1667, 0.4756], ["N", 0.3333, 0.5, 0.4756], ["N", 0.5, 0.8333, 0.4756], ["N", 0.5, 0.3333, 0.4756], ["N", 0.6667, 0.6667, 0.4756], ["N", 0.8333, 1.0, 0.4756], ["N", 0.6667, 0.1667, 0.4756], ["N", 0.8333, 0.5, 0.4756], ["N", 0.0, 0.8333, 0.4756], ["N", 1.0, 0.3333, 0.4756], ["Ga", 0.1667, 0.6667, 0.4337], ["Ga", 0.3333, 1.0, 0.4337], ["Ga", 0.1667, 0.1667, 0.4337], ["Ga", 0.3333, 0.5, 0.4337], ["Ga", 0.5, 0.8333, 0.4337], ["Ga", 0.5, 0.3333, 0.4337], ["Ga", 0.6667, 0.6667, 0.4337], ["Ga", 0.8333, 1.0, 0.4337], ["Ga", 0.6667, 0.1667, 0.4337], ["Ga", 0.8333, 0.5, 0.4337], ["Ga", 0.0, 0.8333, 0.4337], ["Ga", 1.0, 0.3333, 0.4337], ["N", 0.0, 0.5, 0.42], ["N", 0.1667, 0.8333, 0.42], ["N", 0.0, 0.0, 0.42], ["N", 0.1667, 0.3333, 0.42], ["N", 0.3333, 0.6667, 0.42], ["N", 0.3333, 0.1667, 0.42], ["N", 0.5, 0.5, 0.42], ["N", 0.6667, 0.8333, 0.42], ["N", 0.5, 0.0, 0.42], ["N", 0.6667, 0.3333, 0.42], ["N", 0.8333, 0.6667, 0.42], ["N", 0.8333, 0.1667, 0.42], ["Ga", 0.0, 0.5, 0.3782], ["Ga", 0.1667, 0.8333, 0.3782], ["Ga", 0.0, 0.0, 0.3782], ["Ga", 0.1667, 0.3333, 0.3782], ["Ga", 0.3333, 0.6667, 0.3782], ["Ga", 0.3333, 0.1667, 0.3782], ["Ga", 0.5, 0.5, 0.3782], ["Ga", 0.6667, 0.8333, 0.3782], ["Ga", 0.5, 0.0, 0.3782], ["Ga", 0.6667, 0.3333, 0.3782], ["Ga", 0.8333, 0.6667, 0.3782], ["Ga", 0.8333, 0.1667, 0.3782], ["N", 0.1667, 0.6667, 0.3645], ["N", 0.3333, 1.0, 0.3645], ["N", 0.1667, 0.1667, 0.3645], ["N", 0.3333, 0.5, 0.3645], ["N", 0.5, 0.8333, 0.3645], ["N", 0.5, 0.3333, 0.3645], ["N", 0.6667, 0.6667, 0.3645], ["N", 0.8333, 1.0, 0.3645], ["N", 0.6667, 0.1667, 0.3645], ["N", 0.8333, 0.5, 0.3645], ["N", 0.0, 0.8333, 0.3645], ["N", 1.0, 0.3333, 0.3645], ["H", 0.3333, 1.0, 0.3426], ["H", 0.1667, 0.1667, 0.3426], ["H", 0.3333, 0.5, 0.3426], ["H", 0.5, 0.8333, 0.3426], ["H", 0.6667, 0.6667, 0.3426], ["H", 0.6667, 0.1667, 0.3426], ["H", 0.8333, 0.5, 0.3426], ["H", 0.0, 0.8333, 0.3426], ["H", 1.0, 0.3333, 0.3426], ["Ga", 0.0033, 0.5053, 0.0008], ["Ga", 0.1684, 0.8368, 0.0007], ["Ga", 0.003, 0.0036, 0.9996], ["Ga", 0.166, 0.3381, 0.9978], ["Ga", 0.3322, 0.6658, 0.9987], ["Ga", 0.3346, 0.1692, 0.001], ["Ga", 0.5024, 0.5051, 0.0013], ["Ga", 0.664, 0.8349, 0.0001], ["Ga", 0.4994, 0.0008, 0.0], ["Ga", 0.6737, 0.3376, 0.9996], ["Ga", 0.8327, 0.6691, 0.0009], ["Ga", 0.8371, 0.1689, 0.0023], ["N", 0.1695, 0.6705, 0.0136], ["N", 0.3349, 0.0022, 0.0145], ["N", 0.1681, 0.1706, 0.0132], ["N", 0.3351, 0.5034, 0.0139], ["N", 0.4978, 0.8343, 0.0135], ["N", 0.5045, 0.3365, 0.0127], ["N", 0.6679, 0.6718, 0.0147], ["N", 0.8337, 0.9991, 0.0133], ["N", 0.6659, 0.1661, 0.0135], ["N", 0.8363, 0.5054, 0.0144], ["N", 0.0011, 0.836, 0.0133], ["N", 0.0012, 0.338, 0.0148], ["Ga", 0.1675, 0.667, 0.0554], ["Ga", 0.3337, 0.0001, 0.0558], ["Ga", 0.1668, 0.1679, 0.055], ["Ga", 0.333, 0.5004, 0.0552], ["Ga", 0.4993, 0.833, 0.0552], ["Ga", 0.501, 0.3339, 0.0552], ["Ga", 0.6668, 0.6675, 0.0559], ["Ga", 0.8334, 0.9993, 0.0554], ["Ga", 0.6662, 0.1664, 0.0555], ["Ga", 0.834, 0.5007, 0.0557], ["Ga", 0.0003, 0.8338, 0.0553], ["Ga", 0.0013, 0.3346, 0.0558], ["N", 0.0, 0.5, 0.0693], ["N", 0.1667, 0.8333, 0.0693], ["N", 0.0, 0.0, 0.0693], ["N", 0.1667, 0.3333, 0.0693], ["N", 0.3333, 0.6667, 0.0693], ["N", 0.3333, 0.1667, 0.0693], ["N", 0.5, 0.5, 0.0693], ["N", 0.6667, 0.8333, 0.0693], ["N", 0.5, 0.0, 0.0693], ["N", 0.6667, 0.3333, 0.0693], ["N", 0.8333, 0.6667, 0.0693], ["N", 0.8333, 0.1667, 0.0693], ["Ga", 0.0, 0.5, 0.1112], ["Ga", 0.1667, 0.8333, 0.1112], ["Ga", 0.0, 0.0, 0.1112], ["Ga", 0.1667, 0.3333, 0.1112], ["Ga", 0.3333, 0.6667, 0.1112], ["Ga", 0.3333, 0.1667, 0.1112], ["Ga", 0.5, 0.5, 0.1112], ["Ga", 0.6667, 0.8333, 0.1112], ["Ga", 0.5, 0.0, 0.1112], ["Ga", 0.6667, 0.3333, 0.1112], ["Ga", 0.8333, 0.6667, 0.1112], ["Ga", 0.8333, 0.1667, 0.1112], ["N", 0.1667, 0.6667, 0.1249], ["N", 0.3333, 1.0, 0.1249], ["N", 0.1667, 0.1667, 0.1249], ["N", 0.3333, 0.5, 0.1249], ["N", 0.5, 0.8333, 0.1249], ["N", 0.5, 0.3333, 0.1249], ["N", 0.6667, 0.6667, 0.1249], ["N", 0.8333, 1.0, 0.1249], ["N", 0.6667, 0.1667, 0.1249], ["N", 0.8333, 0.5, 0.1249], ["N", 0.0, 0.8333, 0.1249], ["N", 1.0, 0.3333, 0.1249], ["Ga", 0.1667, 0.6667, 0.1668], ["Ga", 0.3333, 1.0, 0.1668], ["Ga", 0.1667, 0.1667, 0.1668], ["Ga", 0.3333, 0.5, 0.1668], ["Ga", 0.5, 0.8333, 0.1668], ["Ga", 0.5, 0.3333, 0.1668], ["Ga", 0.6667, 0.6667, 0.1668], ["Ga", 0.8333, 1.0, 0.1668], ["Ga", 0.6667, 0.1667, 0.1668], ["Ga", 0.8333, 0.5, 0.1668], ["Ga", 0.0, 0.8333, 0.1668], ["Ga", 1.0, 0.3333, 0.1668], ["N", 0.0, 0.5, 0.1805], ["N", 0.1667, 0.8333, 0.1805], ["N", 0.0, 0.0, 0.1805], ["N", 0.1667, 0.3333, 0.1805], ["N", 0.3333, 0.6667, 0.1805], ["N", 0.3333, 0.1667, 0.1805], ["N", 0.5, 0.5, 0.1805], ["N", 0.6667, 0.8333, 0.1805], ["N", 0.5, 0.0, 0.1805], ["N", 0.6667, 0.3333, 0.1805], ["N", 0.8333, 0.6667, 0.1805], ["N", 0.8333, 0.1667, 0.1805], ["Ga", 0.0, 0.5, 0.2223], ["Ga", 0.1667, 0.8333, 0.2223], ["Ga", 0.0, 0.0, 0.2223], ["Ga", 0.1667, 0.3333, 0.2223], ["Ga", 0.3333, 0.6667, 0.2223], ["Ga", 0.3333, 0.1667, 0.2223], ["Ga", 0.5, 0.5, 0.2223], ["Ga", 0.6667, 0.8333, 0.2223], ["Ga", 0.5, 0.0, 0.2223], ["Ga", 0.6667, 0.3333, 0.2223], ["Ga", 0.8333, 0.6667, 0.2223], ["Ga", 0.8333, 0.1667, 0.2223], ["N", 0.1667, 0.6667, 0.236], ["N", 0.3333, 1.0, 0.236], ["N", 0.1667, 0.1667, 0.236], ["N", 0.3333, 0.5, 0.236], ["N", 0.5, 0.8333, 0.236], ["N", 0.5, 0.3333, 0.236], ["N", 0.6667, 0.6667, 0.236], ["N", 0.8333, 1.0, 0.236], ["N", 0.6667, 0.1667, 0.236], ["N", 0.8333, 0.5, 0.236], ["N", 0.0, 0.8333, 0.236], ["N", 1.0, 0.3333, 0.236], ["H", 0.3333, 1.0, 0.2579], ["H", 0.1667, 0.1667, 0.2579], ["H", 0.3333, 0.5, 0.2579], ["H", 0.5, 0.8333, 0.2579], ["H", 0.6667, 0.6667, 0.2579], ["H", 0.6667, 0.1667, 0.2579], ["H", 0.8333, 0.5, 0.2579], ["H", 0.0, 0.8333, 0.2579], ["H", 1.0, 0.3333, 0.2579], ["O", 0.3845, 0.909, 0.8035], ["O", 0.6424, 0.5114, 0.9112], ["O", 0.5891, 0.8758, 0.6935], ["Ta", 0.1344, 0.6825, 0.6636], ["Mg", 0.5155, 0.2677, 0.742], ["Ta", 0.5597, 0.1, 0.8079], ["O", 0.1058, 0.4974, 0.6859], ["O", 0.8636, 0.6308, 0.7434], ["Ta", 0.1152, 0.0032, 0.7639], ["O", 0.0079, 0.5103, 0.6402], ["O", 0.0225, 0.6899, 0.9021], ["O", 0.5138, 0.5314, 0.962], ["Ta", 0.5526, 0.6006, 0.7221], ["Mg", 0.1366, 0.6744, 0.9365], ["O", 0.2212, 0.0507, 0.853], ["O", 0.0078, 0.6939, 0.6854], ["O", 0.5046, 0.4865, 0.6399], ["Ta", 0.0226, 0.6758, 0.7617], ["O", 0.965, 0.9295, 0.8775], ["O", 0.6313, 0.2981, 0.8713], ["O", 0.2743, 0.6352, 0.7968], ["O", 0.077, 0.1808, 0.8508], ["O", 0.4203, 0.3383, 0.8617], ["O", 0.1037, 0.8663, 0.7349], ["Ta", 0.6657, 0.658, 0.9369], ["O", 0.3051, 0.3866, 0.8171], ["O", 0.3953, 0.6611, 0.8522], ["Mg", 0.4158, 0.8361, 0.8689], ["Mg", 0.7718, 0.9503, 0.7089], ["Ta", 0.3258, 0.9702, 0.7205], ["O", 0.7908, 0.6172, 0.6398], ["O", 0.6896, 0.7786, 0.7394], ["O", 0.9151, 0.8865, 0.7707], ["O", 0.7994, 0.6695, 0.9621], ["O", 0.1705, 0.3651, 0.9607], ["O", 0.8664, 0.1894, 0.9634], ["Ta", 0.3279, 0.9975, 0.9385], ["Ta", 0.0994, 0.0342, 0.6747], ["Ta", 0.3381, 0.3506, 0.6626], ["O", 0.6209, 0.8082, 0.6381], ["O", 0.6902, 0.6212, 0.6949], ["O", 0.0087, 0.007, 0.96], ["Ta", 0.6347, 0.1411, 0.8835], ["O", 0.8193, 0.1808, 0.8679], ["Mg", 0.8917, 0.7413, 0.7089], ["O", 0.1549, 0.3999, 0.7333], ["O", 0.1395, 0.6307, 0.7408], ["O", 0.229, 0.9811, 0.6862], ["O", 0.1805, 0.845, 0.9608], ["O", 0.751, 0.2216, 0.8167], ["O", 0.5256, 0.4532, 0.743], ["O", 0.3176, 0.8247, 0.9167], ["O", 0.3866, 0.5387, 0.6952], ["Ta", 0.9779, 0.2388, 0.7411], ["O", 0.8612, 0.3309, 0.7423], ["O", 0.7339, 0.2203, 0.9167], ["O", 0.6302, 0.3257, 0.6367], ["Ta", 0.9874, 0.9894, 0.9211], ["O", 0.3844, 0.8751, 0.7467], ["O", 0.837, 0.951, 0.8163], ["O", 0.9157, 0.2152, 0.6995], ["O", 0.312, 0.1942, 0.6411], ["O", 0.0204, 0.0055, 0.6389], ["Ta", 0.25, 0.5784, 0.7169], ["O", 0.211, 0.3764, 0.6392], ["Ta", 0.0021, 0.2781, 0.878], ["O", 0.5726, 0.7484, 0.7887], ["Ta", 0.873, 0.3346, 0.9437], ["Ta", 0.0954, 0.8367, 0.8783], ["O", 0.494, 0.6655, 0.9172], ["O", 0.4564, 0.1366, 0.9078], ["O", 0.0096, 0.1569, 0.9074], ["O", 0.728, 0.347, 0.9622], ["O", 0.4345, 0.182, 0.8138], ["O", 0.6156, 0.9842, 0.7844], ["Ta", 0.4982, 0.3326, 0.8976], ["Ta", 0.4847, 0.8168, 0.9341], ["O", 0.5101, 0.9898, 0.6408], ["O", 0.6301, 0.8242, 0.9601], ["O", 0.181, 0.2179, 0.6874], ["O", 0.3292, 0.6763, 0.9583], ["O", 0.1589, 0.8164, 0.637], ["Ta", 0.3081, 0.2196, 0.8323], ["O", 0.3136, 0.0939, 0.7506], ["O", 0.5383, 0.0303, 0.8479], ["O", 0.0137, 0.8192, 0.8386], ["O", 0.0069, 0.5164, 0.9606], ["O", 0.0829, 0.1369, 0.7468], ["O", 0.8549, 0.2233, 0.6408], ["O", 0.4783, 0.9785, 0.9589], ["O", 0.5648, 0.9424, 0.9002], ["Ta", 0.7519, 0.8986, 0.776], ["O", 0.2991, 0.7658, 0.6918], ["O", 0.6275, 0.2438, 0.7745], ["O", 0.936, 0.9335, 0.6963], ["O", 0.1414, 0.0776, 0.8042], ["O", 0.2353, 0.8176, 0.8597], ["Mg", 0.2139, 0.8864, 0.8222], ["O", 0.9367, 0.5252, 0.79], ["Ta", 0.4945, 0.8348, 0.6592], ["Ta", 0.666, 0.4646, 0.663], ["Ta", 0.4307, 0.7953, 0.7777], ["O", 0.3571, 0.3357, 0.9161], ["O", 0.3215, 0.6858, 0.6406], ["Ta", 0.996, 0.9891, 0.8378], ["O", 0.4092, 0.6575, 0.7434], ["O", 0.4935, 0.3622, 0.6857], ["O", 0.9682, 0.2715, 0.782], ["O", 0.4916, 0.1197, 0.7133], ["O", 0.0023, 0.3927, 0.9079], ["O", 0.7908, 0.3998, 0.6815], ["O", 0.8125, 0.0446, 0.747], ["Mg", 0.336, 0.4718, 0.9404], ["Ta", 0.919, 0.346, 0.6714], ["O", 0.3429, 0.1363, 0.9622], ["Ta", 0.2692, 0.5284, 0.829], ["Ta", 0.8329, 0.3328, 0.7822], ["O", 0.805, 0.8372, 0.9198], ["O", 0.1571, 0.9713, 0.9127], ["O", 0.1162, 0.8337, 0.7862], ["O", 0.1061, 0.4351, 0.8511]]}, "structure_after_r2scan": {"lattice_angstrom": [[9.567, 5.524, 0.0], [-9.567, 5.524, 0.0], [0.0, 0.0, 46.724]], "sites_fractional": [["Ga", 0.9998, 0.499, 0.5995], ["Ga", 0.1661, 0.8326, 0.5987], ["Ga", 0.0016, 0.9997, 0.6], ["Ga", 0.1713, 0.3374, 0.6006], ["Ga", 0.3318, 0.6667, 0.6002], ["Ga", 0.3326, 0.1696, 0.6017], ["Ga", 0.5031, 0.5009, 0.6002], ["Ga", 0.664, 0.8306, 0.5993], ["Ga", 0.5013, 0.001, 0.6011], ["Ga", 0.6632, 0.3303, 0.5985], ["Ga", 0.831, 0.6615, 0.6013], ["Ga", 0.8358, 0.1709, 0.6012], ["N", 0.1661, 0.665, 0.5859], ["N", 0.3347, 0.0034, 0.588], ["N", 0.1667, 0.1683, 0.5868], ["N", 0.3378, 0.5041, 0.5867], ["N", 0.4979, 0.8339, 0.5862], ["N", 0.4968, 0.3321, 0.5859], ["N", 0.6685, 0.6666, 0.5865], ["N", 0.8332, 0.0012, 0.5882], ["N", 0.6676, 0.1647, 0.5868], ["N", 0.8331, 0.497, 0.5863], ["N", 0.9964, 0.8299, 0.5869], ["N", 0.0036, 0.3341, 0.5868], ["Ga", 0.1668, 0.6661, 0.5446], ["Ga", 0.3343, 0.0014, 0.5455], ["Ga", 0.1672, 0.1674, 0.5452], ["Ga", 0.3342, 0.5008, 0.5451], ["Ga", 0.4992, 0.8334, 0.5449], ["Ga", 0.4989, 0.333, 0.5447], ["Ga", 0.6669, 0.6663, 0.5449], ["Ga", 0.8334, 0.0006, 0.5455], ["Ga", 0.6668, 0.166, 0.545], ["Ga", 0.8336, 0.5, 0.5448], ["Ga", 0.9987, 0.8323, 0.5451], ["Ga", 0.0008, 0.3335, 0.5451], ["N", 0.0, 0.5, 0.5312], ["N", 0.1667, 0.8333, 0.5312], ["N", 0.0, 0.0, 0.5312], ["N", 0.1667, 0.3333, 0.5312], ["N", 0.3333, 0.6667, 0.5312], ["N", 0.3333, 0.1667, 0.5312], ["N", 0.5, 0.5, 0.5312], ["N", 0.6667, 0.8333, 0.5312], ["N", 0.5, 0.0, 0.5312], ["N", 0.6667, 0.3333, 0.5312], ["N", 0.8333, 0.6667, 0.5312], ["N", 0.8333, 0.1667, 0.5312], ["Ga", 0.0, 0.5, 0.4893], ["Ga", 0.1667, 0.8333, 0.4893], ["Ga", 0.0, 0.0, 0.4893], ["Ga", 0.1667, 0.3333, 0.4893], ["Ga", 0.3333, 0.6667, 0.4893], ["Ga", 0.3333, 0.1667, 0.4893], ["Ga", 0.5, 0.5, 0.4893], ["Ga", 0.6667, 0.8333, 0.4893], ["Ga", 0.5, 0.0, 0.4893], ["Ga", 0.6667, 0.3333, 0.4893], ["Ga", 0.8333, 0.6667, 0.4893], ["Ga", 0.8333, 0.1667, 0.4893], ["N", 0.1667, 0.6667, 0.4756], ["N", 0.3333, 1.0, 0.4756], ["N", 0.1667, 0.1667, 0.4756], ["N", 0.3333, 0.5, 0.4756], ["N", 0.5, 0.8333, 0.4756], ["N", 0.5, 0.3333, 0.4756], ["N", 0.6667, 0.6667, 0.4756], ["N", 0.8333, 1.0, 0.4756], ["N", 0.6667, 0.1667, 0.4756], ["N", 0.8333, 0.5, 0.4756], ["N", 0.0, 0.8333, 0.4756], ["N", 1.0, 0.3333, 0.4756], ["Ga", 0.1667, 0.6667, 0.4337], ["Ga", 0.3333, 1.0, 0.4337], ["Ga", 0.1667, 0.1667, 0.4337], ["Ga", 0.3333, 0.5, 0.4337], ["Ga", 0.5, 0.8333, 0.4337], ["Ga", 0.5, 0.3333, 0.4337], ["Ga", 0.6667, 0.6667, 0.4337], ["Ga", 0.8333, 1.0, 0.4337], ["Ga", 0.6667, 0.1667, 0.4337], ["Ga", 0.8333, 0.5, 0.4337], ["Ga", 0.0, 0.8333, 0.4337], ["Ga", 1.0, 0.3333, 0.4337], ["N", 0.0, 0.5, 0.42], ["N", 0.1667, 0.8333, 0.42], ["N", 0.0, 0.0, 0.42], ["N", 0.1667, 0.3333, 0.42], ["N", 0.3333, 0.6667, 0.42], ["N", 0.3333, 0.1667, 0.42], ["N", 0.5, 0.5, 0.42], ["N", 0.6667, 0.8333, 0.42], ["N", 0.5, 0.0, 0.42], ["N", 0.6667, 0.3333, 0.42], ["N", 0.8333, 0.6667, 0.42], ["N", 0.8333, 0.1667, 0.42], ["Ga", 0.0, 0.5, 0.3782], ["Ga", 0.1667, 0.8333, 0.3782], ["Ga", 0.0, 0.0, 0.3782], ["Ga", 0.1667, 0.3333, 0.3782], ["Ga", 0.3333, 0.6667, 0.3782], ["Ga", 0.3333, 0.1667, 0.3782], ["Ga", 0.5, 0.5, 0.3782], ["Ga", 0.6667, 0.8333, 0.3782], ["Ga", 0.5, 0.0, 0.3782], ["Ga", 0.6667, 0.3333, 0.3782], ["Ga", 0.8333, 0.6667, 0.3782], ["Ga", 0.8333, 0.1667, 0.3782], ["N", 0.1667, 0.6667, 0.3645], ["N", 0.3333, 1.0, 0.3645], ["N", 0.1667, 0.1667, 0.3645], ["N", 0.3333, 0.5, 0.3645], ["N", 0.5, 0.8333, 0.3645], ["N", 0.5, 0.3333, 0.3645], ["N", 0.6667, 0.6667, 0.3645], ["N", 0.8333, 1.0, 0.3645], ["N", 0.6667, 0.1667, 0.3645], ["N", 0.8333, 0.5, 0.3645], ["N", 0.0, 0.8333, 0.3645], ["N", 1.0, 0.3333, 0.3645], ["H", 0.3333, 1.0, 0.3426], ["H", 0.1667, 0.1667, 0.3426], ["H", 0.3333, 0.5, 0.3426], ["H", 0.5, 0.8333, 0.3426], ["H", 0.6667, 0.6667, 0.3426], ["H", 0.6667, 0.1667, 0.3426], ["H", 0.8333, 0.5, 0.3426], ["H", 0.0, 0.8333, 0.3426], ["H", 1.0, 0.3333, 0.3426], ["Ga", 0.0012, 0.5013, 0.0006], ["Ga", 0.1667, 0.8344, 0.0014], ["Ga", 0.0012, 0.0002, 0.9988], ["Ga", 0.165, 0.3351, 0.9977], ["Ga", 0.3305, 0.6635, 0.9994], ["Ga", 0.3337, 0.1666, 0.0009], ["Ga", 0.5, 0.5014, 0.0011], ["Ga", 0.6623, 0.8318, 0.9999], ["Ga", 0.4985, 0.9983, 0.0001], ["Ga", 0.6728, 0.3344, 0.999], ["Ga", 0.8304, 0.6662, 0.0006], ["Ga", 0.8362, 0.1663, 0.0029], ["N", 0.167, 0.6672, 0.0138], ["N", 0.3345, 0.0001, 0.0146], ["N", 0.1662, 0.1668, 0.0129], ["N", 0.3336, 0.5009, 0.014], ["N", 0.497, 0.8321, 0.0136], ["N", 0.504, 0.334, 0.0126], ["N", 0.6658, 0.6689, 0.0144], ["N", 0.8326, 0.9958, 0.0132], ["N", 0.6652, 0.164, 0.0135], ["N", 0.8345, 0.5025, 0.0139], ["N", 0.9986, 0.8331, 0.0133], ["N", 0.001, 0.3358, 0.0149], ["Ga", 0.1669, 0.6664, 0.0555], ["Ga", 0.3338, 0.0, 0.0559], ["Ga", 0.1663, 0.1672, 0.0549], ["Ga", 0.3327, 0.5, 0.0553], ["Ga", 0.4993, 0.8329, 0.0553], ["Ga", 0.501, 0.3336, 0.0551], ["Ga", 0.6665, 0.6672, 0.0558], ["Ga", 0.8333, 0.9987, 0.0554], ["Ga", 0.6659, 0.1663, 0.0555], ["Ga", 0.8337, 0.5004, 0.0555], ["Ga", 0.9996, 0.8334, 0.0553], ["Ga", 0.0014, 0.3346, 0.0558], ["N", 0.0, 0.5, 0.0693], ["N", 0.1667, 0.8333, 0.0693], ["N", 0.0, 0.0, 0.0693], ["N", 0.1667, 0.3333, 0.0693], ["N", 0.3333, 0.6667, 0.0693], ["N", 0.3333, 0.1667, 0.0693], ["N", 0.5, 0.5, 0.0693], ["N", 0.6667, 0.8333, 0.0693], ["N", 0.5, 0.0, 0.0693], ["N", 0.6667, 0.3333, 0.0693], ["N", 0.8333, 0.6667, 0.0693], ["N", 0.8333, 0.1667, 0.0693], ["Ga", 0.0, 0.5, 0.1112], ["Ga", 0.1667, 0.8333, 0.1112], ["Ga", 0.0, 0.0, 0.1112], ["Ga", 0.1667, 0.3333, 0.1112], ["Ga", 0.3333, 0.6667, 0.1112], ["Ga", 0.3333, 0.1667, 0.1112], ["Ga", 0.5, 0.5, 0.1112], ["Ga", 0.6667, 0.8333, 0.1112], ["Ga", 0.5, 0.0, 0.1112], ["Ga", 0.6667, 0.3333, 0.1112], ["Ga", 0.8333, 0.6667, 0.1112], ["Ga", 0.8333, 0.1667, 0.1112], ["N", 0.1667, 0.6667, 0.1249], ["N", 0.3333, 1.0, 0.1249], ["N", 0.1667, 0.1667, 0.1249], ["N", 0.3333, 0.5, 0.1249], ["N", 0.5, 0.8333, 0.1249], ["N", 0.5, 0.3333, 0.1249], ["N", 0.6667, 0.6667, 0.1249], ["N", 0.8333, 1.0, 0.1249], ["N", 0.6667, 0.1667, 0.1249], ["N", 0.8333, 0.5, 0.1249], ["N", 0.0, 0.8333, 0.1249], ["N", 1.0, 0.3333, 0.1249], ["Ga", 0.1667, 0.6667, 0.1668], ["Ga", 0.3333, 1.0, 0.1668], ["Ga", 0.1667, 0.1667, 0.1668], ["Ga", 0.3333, 0.5, 0.1668], ["Ga", 0.5, 0.8333, 0.1668], ["Ga", 0.5, 0.3333, 0.1668], ["Ga", 0.6667, 0.6667, 0.1668], ["Ga", 0.8333, 1.0, 0.1668], ["Ga", 0.6667, 0.1667, 0.1668], ["Ga", 0.8333, 0.5, 0.1668], ["Ga", 0.0, 0.8333, 0.1668], ["Ga", 1.0, 0.3333, 0.1668], ["N", 0.0, 0.5, 0.1805], ["N", 0.1667, 0.8333, 0.1805], ["N", 0.0, 0.0, 0.1805], ["N", 0.1667, 0.3333, 0.1805], ["N", 0.3333, 0.6667, 0.1805], ["N", 0.3333, 0.1667, 0.1805], ["N", 0.5, 0.5, 0.1805], ["N", 0.6667, 0.8333, 0.1805], ["N", 0.5, 0.0, 0.1805], ["N", 0.6667, 0.3333, 0.1805], ["N", 0.8333, 0.6667, 0.1805], ["N", 0.8333, 0.1667, 0.1805], ["Ga", 0.0, 0.5, 0.2223], ["Ga", 0.1667, 0.8333, 0.2223], ["Ga", 0.0, 0.0, 0.2223], ["Ga", 0.1667, 0.3333, 0.2223], ["Ga", 0.3333, 0.6667, 0.2223], ["Ga", 0.3333, 0.1667, 0.2223], ["Ga", 0.5, 0.5, 0.2223], ["Ga", 0.6667, 0.8333, 0.2223], ["Ga", 0.5, 0.0, 0.2223], ["Ga", 0.6667, 0.3333, 0.2223], ["Ga", 0.8333, 0.6667, 0.2223], ["Ga", 0.8333, 0.1667, 0.2223], ["N", 0.1667, 0.6667, 0.236], ["N", 0.3333, 1.0, 0.236], ["N", 0.1667, 0.1667, 0.236], ["N", 0.3333, 0.5, 0.236], ["N", 0.5, 0.8333, 0.236], ["N", 0.5, 0.3333, 0.236], ["N", 0.6667, 0.6667, 0.236], ["N", 0.8333, 1.0, 0.236], ["N", 0.6667, 0.1667, 0.236], ["N", 0.8333, 0.5, 0.236], ["N", 0.0, 0.8333, 0.236], ["N", 1.0, 0.3333, 0.236], ["H", 0.3333, 1.0, 0.2579], ["H", 0.1667, 0.1667, 0.2579], ["H", 0.3333, 0.5, 0.2579], ["H", 0.5, 0.8333, 0.2579], ["H", 0.6667, 0.6667, 0.2579], ["H", 0.6667, 0.1667, 0.2579], ["H", 0.8333, 0.5, 0.2579], ["H", 0.0, 0.8333, 0.2579], ["H", 1.0, 0.3333, 0.2579], ["O", 0.3954, 0.8736, 0.8045], ["O", 0.6351, 0.5009, 0.9107], ["O", 0.5898, 0.8667, 0.6932], ["Ta", 0.139, 0.6742, 0.6631], ["Mg", 0.5165, 0.2355, 0.7427], ["Ta", 0.5672, 0.0683, 0.8064], ["O", 0.1126, 0.4874, 0.6848], ["O", 0.8657, 0.6023, 0.7427], ["Ta", 0.1227, 0.98, 0.7634], ["O", 0.0128, 0.5031, 0.6397], ["O", 0.03, 0.6777, 0.9023], ["O", 0.5072, 0.5196, 0.9618], ["Ta", 0.551, 0.561, 0.7194], ["Mg", 0.138, 0.6691, 0.9384], ["O", 0.2243, 0.0433, 0.855], ["O", 0.0102, 0.6769, 0.6855], ["O", 0.508, 0.4793, 0.6398], ["Ta", 0.0236, 0.6491, 0.7614], ["O", 0.9676, 0.9019, 0.8774], ["O", 0.6361, 0.2868, 0.8723], ["O", 0.2734, 0.604, 0.7952], ["O", 0.0512, 0.1461, 0.8499], ["O", 0.4292, 0.323, 0.8591], ["O", 0.1092, 0.8402, 0.7343], ["Ta", 0.6583, 0.6468, 0.9365], ["O", 0.303, 0.3544, 0.8154], ["O", 0.4034, 0.6343, 0.8492], ["Mg", 0.4359, 0.8175, 0.8645], ["Mg", 0.7671, 0.9107, 0.7079], ["Ta", 0.3284, 0.9396, 0.7191], ["O", 0.7967, 0.6117, 0.6393], ["O", 0.6881, 0.7467, 0.7372], ["O", 0.9206, 0.857, 0.7672], ["O", 0.7926, 0.6599, 0.9618], ["O", 0.1706, 0.3558, 0.9604], ["O", 0.8676, 0.1837, 0.9641], ["Ta", 0.3259, 0.9921, 0.9392], ["Ta", 0.1076, 0.0242, 0.674], ["Ta", 0.3397, 0.3454, 0.6623], ["O", 0.6267, 0.8057, 0.638], ["O", 0.7079, 0.6143, 0.6943], ["O", 0.0005, 0.9898, 0.9591], ["Ta", 0.6302, 0.125, 0.8841], ["O", 0.8144, 0.1674, 0.8682], ["Mg", 0.9044, 0.7304, 0.7105], ["O", 0.1595, 0.3771, 0.7321], ["O", 0.1399, 0.6041, 0.7404], ["O", 0.2328, 0.9671, 0.6863], ["O", 0.1785, 0.8415, 0.9619], ["O", 0.7602, 0.1848, 0.8144], ["O", 0.5302, 0.4246, 0.743], ["O", 0.3123, 0.821, 0.9184], ["O", 0.3849, 0.5194, 0.6929], ["Ta", 0.9805, 0.2109, 0.7393], ["O", 0.8566, 0.2968, 0.7416], ["O", 0.7288, 0.1935, 0.9177], ["O", 0.6334, 0.3185, 0.6369], ["Ta", 0.9813, 0.9687, 0.92], ["O", 0.3859, 0.8466, 0.7468], ["O", 0.8403, 0.9124, 0.8139], ["O", 0.9285, 0.2101, 0.6981], ["O", 0.3172, 0.1871, 0.6415], ["O", 0.0226, 0.0003, 0.6388], ["Ta", 0.2499, 0.5542, 0.7165], ["O", 0.2125, 0.3682, 0.6393], ["Ta", 0.9976, 0.2585, 0.8775], ["O", 0.5765, 0.7148, 0.7871], ["Ta", 0.8698, 0.3228, 0.9433], ["Ta", 0.1121, 0.8256, 0.8789], ["O", 0.4813, 0.6513, 0.9177], ["O", 0.4549, 0.1263, 0.9077], ["O", 0.0037, 0.1354, 0.9065], ["O", 0.7243, 0.3375, 0.9613], ["O", 0.4386, 0.1469, 0.8132], ["O", 0.6199, 0.9506, 0.7819], ["Ta", 0.4967, 0.3206, 0.8963], ["Ta", 0.4769, 0.8064, 0.9346], ["O", 0.5119, 0.9854, 0.6408], ["O", 0.6244, 0.8138, 0.96], ["O", 0.1898, 0.2069, 0.6876], ["O", 0.3224, 0.6734, 0.9592], ["O", 0.1573, 0.8094, 0.6373], ["Ta", 0.3177, 0.1942, 0.8307], ["O", 0.3181, 0.0654, 0.7506], ["O", 0.5498, 0.016, 0.8471], ["O", 0.0322, 0.8003, 0.8394], ["O", 0.0038, 0.506, 0.9605], ["O", 0.0907, 0.1146, 0.7464], ["O", 0.8567, 0.2142, 0.6401], ["O", 0.478, 0.9739, 0.9592], ["O", 0.5547, 0.9226, 0.8993], ["Ta", 0.7553, 0.8648, 0.7737], ["O", 0.3016, 0.7582, 0.6923], ["O", 0.6305, 0.2145, 0.7746], ["O", 0.9466, 0.9211, 0.6962], ["O", 0.144, 0.0504, 0.804], ["O", 0.2536, 0.8054, 0.8604], ["Mg", 0.216, 0.8388, 0.8212], ["O", 0.9408, 0.4988, 0.7898], ["Ta", 0.499, 0.8306, 0.6587], ["Ta", 0.6754, 0.4613, 0.6626], ["Ta", 0.4354, 0.7619, 0.7763], ["O", 0.3496, 0.321, 0.9129], ["O", 0.325, 0.6815, 0.6405], ["Ta", 0.9989, 0.964, 0.8372], ["O", 0.4138, 0.6271, 0.7416], ["O", 0.5037, 0.3739, 0.6874], ["O", 0.9793, 0.2514, 0.7801], ["O", 0.4932, 0.0928, 0.7131], ["O", 0.9947, 0.3718, 0.9073], ["O", 0.7962, 0.392, 0.6812], ["O", 0.8198, 0.0162, 0.7451], ["Mg", 0.3325, 0.4539, 0.9386], ["Ta", 0.9234, 0.3374, 0.6705], ["O", 0.3426, 0.1345, 0.9622], ["Ta", 0.2715, 0.4983, 0.8274], ["Ta", 0.8394, 0.3065, 0.7813], ["O", 0.7943, 0.823, 0.9184], ["O", 0.1588, 0.9609, 0.9131], ["O", 0.1202, 0.8078, 0.7858], ["O", 0.1123, 0.4143, 0.8509]]}, "definitions": "The barrier for holes is the channel's valence edge less the insulator's, and that for electrons is the insulator's conduction edge less the channel's. By our own rule, the glass's valence edge passes over one filled level for every 20 anions, which in oxides usually puts it 0.2 to 0.7 eV under the highest, and with nitrogen can put it further. Its conduction edge passes over up to as many empty levels that are spread over fewer than ten atoms.", "run_times": ["r²SCAN and HSE06 on the channel's crystal (4 atoms): 11 s on 16 vCPUs (Intel Xeon).", "melt, quench and vibrations of the glass with PET-MAD, 6 runs (96 atoms): 1,979 to 2,067 s each on 4 vCPUs (AMD EPYC).", "r²SCAN relaxation of the glass in the DFT code, 6 runs (96 atoms): 147 to 316 s each on 16 vCPUs (AMD EPYC).", "levels of the glass in the DFT code, once with HSE06 and twice with dielectric-dependent PBE0, 6 runs (96 atoms): 260 to 437 s each on 16 vCPUs (AMD EPYC, Intel Xeon).", "melt and quench of the insulator on the channel with PET-MAD, 10 runs (289 atoms): 551 to 1,463 s each on 16 vCPUs (AMD EPYC, Intel Xeon).", "r²SCAN relaxation of the stack in the DFT code, 10 runs (379 atoms): 407 to 1,831 s each on 16 vCPUs (Intel Xeon)."]}